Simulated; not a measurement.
{"formula": "BaYCuSeS2", "space_group": "Cmcm", "property": "dielectric response", "method": {"name": "r²SCAN perturbation theory, at 0 K", "program": "dft", "known_error": "In our tests against measurements, in r²SCAN, electronic permittivities over 5, in transition metals' compounds, were typically 16% too high (12 crystals), and static ones under 20 in those compounds were 13% off (10, mostly measured at room temperature)."}, "notes": ["In our tests on crystals that have gaps under 1.5 eV and no Pb or Bi, the electronic permittivity was up to 40% off.", "Our six compounds of Cu had electronic permittivities 15 to 38% too high.", "The indices and the reflectance, at normal incidence, hold well below the gap and above the vibrations, and the polarisability is by Clausius and Mossotti's relation. A single permittivity is a mean over directions, and the single index and the reflectance follow from the mean electronic permittivity. The principal indices are listed lowest first, and the birefringence is their spread.", "Tensors have x along a and y in the plane of a and b, and a Born tensor is that of the atom at its site's listed position, with a row for each direction of the field.", "The listed frequencies are harmonic, at Γ and transverse, with each degenerate set given once. Stability away from Γ wasn't calculated.", "The remaining notes are on the crystal's structure and ground state.", "r²SCAN puts Cu's and Ag's filled d levels too high, so such a compound's gap is typically 0.6 to 1.1 eV too narrow, and can close."], "caution": "Some of these results are doubtful; see the notes after them.", "structure": {"cell": {"a": 4.056, "b": 13.781, "c": 10.526}, "sites": [["Ba", "4c", 0, 0.2439, 0.25], ["Y", "4a", 0, 0, 0], ["Cu", "4c", 0, 0.532, 0.25], ["Se", "4c", 0, 0.9259, 0.25], ["S", "8f", 0, 0.3732, 0.5679]], "relaxed_in": "r²SCAN", "starting_structure": "a calculated one from the Open Quantum Materials Database"}, "values": {"static_permittivity": 14.8, "electronic_permittivity": 6.1, "ionic_permittivity": 8.7, "refractive_index": 2.47, "principal_refractive_indices": [2.353, 2.525, 2.53], "birefringence": 0.176, "reflectance_below_the_gap": 0.18, "electronic_polarisability_Å3_per_formula_unit": 22.1, "static_permittivity_tensor": [[14.8, 0, 0], [0, 11.9, 0], [0, 0, 17.7]], "electronic_permittivity_tensor": [[6.4, 0, 0], [0, 5.54, 0], [0, 0, 6.38]], "born_charges_e": [{"site": "Ba", "mean": 2.92, "tensor": [[2.71, 0, 0], [0, 3.7, 0], [0, 0, 2.35]]}, {"site": "Y", "mean": 3.74, "tensor": [[4.34, 0, 0], [0, 2.19, 0.12], [0, 0.4, 4.69]]}, {"site": "Cu", "mean": 0.35, "tensor": [[0.49, 0, 0], [0, 0.33, 0], [0, 0, 0.23]]}, {"site": "Se", "mean": -2.25, "tensor": [[-1.97, 0, 0], [0, -1.9, 0], [0, 0, -2.88]]}, {"site": "S", "mean": -2.38, "tensor": [[-2.79, 0, 0], [0, -2.16, 0.31], [0, 0.45, -2.2]]}], "infrared_active_frequencies_cm-1": [44, 81, 92, 104, 105, 119, 126, 154, 155, 193, 195, 197, 214, 249, 251, 277], "permittivity_that_each_adds": [1.43, 0.2, 0.07, 0.8, 0.6, 0.01, 0.66, 0.0, 0.76, 0.16, 1.42, 1.78, 0.31, 0.47, 0.02, 0.02], "other_optical_frequencies_cm-1": [57, 63, 63, 77, 89, 103, 109, 154, 166, 179, 193, 207, 210, 240, 257, 263, 267], "highest_polar_longitudinal_frequency_cm-1": 291}, "ground_state": {"method": "r²SCAN", "program": "dft", "energy_above_hull_meV_per_atom": 21, "magnetic_order": "none"}, "notes_on_the_results": {"notes": ["The k-mesh may be coarse for the vibrations. It wasn't refined further, since a small error in their forces would change the static permittivity by under 4%.", "The least direct gap is only 1.49 eV in r²SCAN, whose gaps are usually too narrow, so the electronic permittivity and the figures that grow with it may be too large. In our tests r²SCAN's ε∞ was 7% above measurement in GaAs, but 29% in Cu₂O, whose band edge has d states.", "Of the 8.70 that the ions add to the mean permittivity, 1.78 comes from the vibration at 197 cm⁻¹ (kinetic energy 75% S and 19% Y), 1.43 from that at 44 cm⁻¹ (49% Ba, 21% Y and 13% Se) and 1.42 from that at 195 cm⁻¹ (46% Y and 44% Se). The polar vibrations' mean frequency, weighted by what each adds and taken over inverse squares, is 90 cm⁻¹.", "The lowest optical vibration's kinetic energy is 49% Ba, 21% Y and 13% Se, and the highest one's 79% S and 17% Y.", "The structure's symmetry forbids piezoelectricity."]}, "run_times": {"this_property": ["r²SCAN DFPT Γ-point phonons, permittivity and Born charges with their ground state (12 atoms, 96 k-points, further k-points of its own for the field's response): 1.7 min on 16 vCPUs (AMD EPYC)."]}}